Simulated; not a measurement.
{"formula": "TiNi12Al3", "space_group": "P4/mmm", "property": "relaxed structure and formation energy", "method": {"name": "r²SCAN", "program": "dft", "known_error": "On magnetic metals in our tests, it missed measured formation enthalpies by 0.08 eV per atom and volumes by 2% on average. Its competing phases and elements may have used any of our builds. Put on one zero, their energies agreed within 0.13 meV per atom in nine of ten, but about one magnetic run in fifty ended in another state."}, "notes": ["A learned potential took the relaxation's first steps, and DFT finished it. No distortion of lower symmetry was looked for, except any that an order of spins or orbitals brings, so the crystal may be unstable against one.", "The hull is built from a list of measured and predicted phases of these elements, in the same method. Most of those were relaxed by a learned potential and then loosely by DFT, which in a few left the potential's cell as it was.", "In our tests the cohesive energies of 22 transition metals missed by 0.4 eV per atom on average, and a compound carries its elements' errors in proportion.", "The states at the Fermi level are averaged over about 0.1 eV.", "A label such as Ni1 counts that element's sites, in the structure's order.", "The formation energy is relative to ω-Ti (lower in r²SCAN than its usual form), ferromagnetic fcc Ni and fcc Al.", "Our list of phases has no other structure of this formula, so none was compared."], "caution": "Some of these results are doubtful; see the notes after them.", "values": {"formation_energy_eV_per_atom": -0.439, "energy_above_hull_meV_per_atom": 0, "cohesive_energy_eV_per_atom": 4.9, "band_gap_eV": 0.0, "states_at_fermi_level_per_eV_per_atom": 0.58, "unenhanced_sommerfeld_coefficient_mJ_per_K2_per_mol_of_atoms": 1.38, "density_g_per_cm3": 7.82, "volume_Å3_per_atom": 11.06, "magnetic_order": "ferromagnetic", "kind_of_order_is_decided_in_this_method": false, "net_moment_μB_per_formula_unit": 2.5, "dimensions_of_bonding": 3, "is_polar": false, "nearest_neighbours_Å": {"Ni–Al": 2.48, "Ni–Ni": 2.49, "Ti–Ni": 2.51}, "neighbours": {"Ti": "12 Ni (4 at 2.51 and 8 at 2.52 Å) [cuboctahedron]", "Ni1": "4 Ti at 2.51 Å and 8 Ni at 2.52 Å [cuboctahedron]", "Ni2, Ni3 and Ni5": "8 Ni at 2.49 to 2.51 Å and 4 Al at 2.48 to 2.51 Å [cuboctahedron]", "Ni4": "8 Ni (2 at 2.49, 4 at 2.51 and 2 at 2.52 Å), 2 Al at 2.50 Å and 2 Ti at 2.52 Å [cuboctahedron]", "Al1 and Al2": "12 Ni at 2.48 to 2.51 Å [cuboctahedron]"}, "shortest_distances_of_other_pairs_Å": {"Al–Al": 3.49, "Ti–Ti": 3.54, "Ti–Al": 3.55}, "lowest_mixture_of_other_formulas": [{"formula": "TiNi9Al2", "space_group": "P4/mmm", "share_of_atoms": 0.75, "formation_energy_eV_per_atom": -0.444, "structure_is_from": "Alexandria"}, {"formula": "Ni3Al", "space_group": "Pm-3m", "share_of_atoms": 0.25, "formation_energy_eV_per_atom": -0.424, "structure_is_from": "the Materials Project"}], "energy_above_that_mixture_meV_per_atom": 0}, "structure": {"cell": {"a": 3.544, "c": 14.081}, "sites": [["Ti", "1a", 0, 0, 0], ["Ni", "1c", 0.5, 0.5, 0], ["Ni", "1d", 0.5, 0.5, 0.5], ["Ni", "2h", 0.5, 0.5, 0.2514], ["Ni", "4i", 0, 0.5, 0.1272], ["Ni", "4i", 0, 0.5, 0.3756], ["Al", "1b", 0, 0, 0.5], ["Al", "2g", 0, 0, 0.2523]], "relaxed_in": "r²SCAN", "before_relaxation": {"source": "a calculated one, made by putting other elements into a structure from the Materials Project or the Crystallography Open Database and relaxing it with the learned potential PET-OMat", "space_group": "P4/mmm", "cell": {"a": 3.577, "c": 14.146}, "sites": [["Ti", "1a", 0, 0, 0], ["Ni", "1c", 0.5, 0.5, 0], ["Ni", "1d", 0.5, 0.5, 0.5], ["Ni", "2h", 0.5, 0.5, 0.2513], ["Ni", "4i", 0, 0.5, 0.1271], ["Ni", "4i", 0, 0.5, 0.3758], ["Al", "1b", 0, 0, 0.5], ["Al", "2g", 0, 0, 0.2523]]}}, "notes_on_the_results": {"notes": ["The relaxed crystal is itself among the listed phases, one from Alexandria.", "The magnetic order is undecided, since the lowest states are too close to rank with confidence. DFT often gives a metal weak moments that the real one lacks, so this one's may not be real."]}, "run_times": {"relaxation_and_ground_state": ["The learned potential PET-OMat, first guess at the structure, which DFT may not use (16 atoms): 7 s on 4 vCPUs (Intel Xeon).", "r²SCAN single point, 9 runs (16 atoms): from 15 s (50 k-points, spin-polarised) to 35 s (256 k-points, spin-polarised, light settings) on 4 vCPUs (AMD EPYC), summing to 3.9 min.", "r²SCAN single point, 6 runs: from 15 s (16 atoms, 1,352 k-points) to 1.8 min (32 atoms, 676 k-points, spin-polarised) on 16 vCPUs (AMD EPYC), summing to 3.9 min.", "r²SCAN relaxation (16 atoms, 256 k-points, spin-polarised, 5 steps): 19 s on 16 vCPUs (AMD EPYC).", "r²SCAN single point with band energies (16 atoms, 1,352 k-points, bands at 141 k-points, spin-polarised): 53 s on 16 vCPUs (AMD EPYC).", "Together these used 98 vCPU-minutes."]}}